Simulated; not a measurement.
{"formula": "ZrSiS", "space_group": "P4/nmm", "property": "electric field gradients and quadrupole couplings", "method": {"name": "r²SCAN", "program": "dft", "known_error": "In our tests on 74 crystals, 83 quadrupole couplings of various elements lay typically 10% from the measured ones, and within 25% four times in five, though small ones can be far off."}, "notes": ["The gradients are for atoms at rest. Vzz is the tensor's principal value of largest size. A coupling is the size of eQVzz/h, for the isotope's tabulated quadrupole moment Q (Stone, IAEA, INDC(NDS)-0833, 2021)."], "caution": "Some of these results are doubtful; see the notes after them.", "structure": {"origin_choice": 2, "cell": {"a": 3.549, "c": 8.145}, "sites": [["Zr", "2c", 0.25, 0.25, 0.2684], ["Si", "2a", 0.75, 0.25, 0], ["S", "2c", 0.25, 0.25, 0.6228]], "relaxed_in": "r²SCAN", "starting_structure": "a measured one from the Crystallography Open Database"}, "values": {"sites": {"Zr": {"Vzz_1e21_V_per_m2": 0.09, "asymmetry": 0.0, "isotope": "91Zr", "quadrupole_coupling_size_MHz": 0.391, "highest_NQR_line_MHz": 0.117}, "Si": {"Vzz_1e21_V_per_m2": -4.53, "asymmetry": 0.0}, "S": {"Vzz_1e21_V_per_m2": -2.09, "asymmetry": 0.0, "Vzz_axis": "along c (towards a neighbouring Zr)", "isotope": "33S", "quadrupole_coupling_size_MHz": 3.51, "highest_NQR_line_MHz": 1.75}}}, "ground_state": {"method": "r²SCAN", "program": "dft", "energy_above_hull_meV_per_atom": 0, "magnetic_order": "none"}, "notes_on_the_results": {"notes": ["By Löwdin's projections, S's p orbital along the axis of Vzz holds 1.59 electrons, and the two across it 1.53 each on average. These counts move charge from anions to cations, so they compare only between sites with like neighbours, and to about 0.03 electron. So small an imbalance says little about the gradient.", "At Zr and Si, a coarser mesh of k-points may change the gradient by up to a quarter, or by 0.04 × 10²¹ V/m² where it is small."]}, "run_times": {"this_property": ["r²SCAN single point with electric field gradients (6 atoms, 3,584 k-points): 8 s on 16 vCPUs (AMD EPYC).", "r²SCAN single point with electric field gradients (6 atoms, 1,800 k-points): 6 s on 4 vCPUs (AMD EPYC).", "r²SCAN single point (6 atoms, 800 k-points): 4 s on 4 vCPUs (AMD EPYC).", "Together these used 2.8 vCPU-minutes."]}}